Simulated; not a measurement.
{"formula": "Cs2NbSCl5", "space_group": "I4mm", "property": "electric field gradients and quadrupole couplings", "method": {"name": "r²SCAN+rVV10", "program": "dft", "known_error": "In our tests on 74 crystals, 83 quadrupole couplings of various elements lay typically 10% from the measured ones, and within 25% four times in five, though small ones can be far off."}, "notes": ["The gradients are for atoms at rest. Vzz is the tensor's principal value of largest size. A coupling is the size of eQVzz/h, for the isotope's tabulated quadrupole moment Q (Stone, IAEA, INDC(NDS)-0833, 2021). A site's number counts its element's sites in the structure's order.", "The remaining notes are on the crystal's structure and ground state.", "The gap of a halide in r²SCAN+rVV10 is typically 25 to 35% too narrow, by our tests."], "structure": {"cell": {"a": 7.179, "c": 10.374}, "sites": [["Cs", "4b", 0, 0.5, 0], ["Nb", "2a", 0, 0, 0.2287], ["S", "2a", 0, 0, 0.0172], ["Cl", "2a", 0, 0, 0.4798], ["Cl", "8c", 0.2371, 0.2371, 0.2525]], "relaxed_in": "r²SCAN+rVV10", "starting_structure": "a calculated one from the Alexandria database"}, "values": {"sites": {"Cs": {"Vzz_1e21_V_per_m2": -2.4, "asymmetry": 0.13, "isotope": "133Cs", "quadrupole_coupling_size_MHz": 0.199, "highest_NQR_line_MHz": 0.043}, "Nb": {"Vzz_1e21_V_per_m2": -9.77, "asymmetry": 0.0, "isotope": "93Nb", "quadrupole_coupling_size_MHz": 75.6, "highest_NQR_line_MHz": 12.6}, "S": {"Vzz_1e21_V_per_m2": -6.92, "asymmetry": 0.0, "isotope": "33S", "quadrupole_coupling_size_MHz": 11.6, "highest_NQR_line_MHz": 5.81}, "Cl1": {"Vzz_1e21_V_per_m2": 6.28, "asymmetry": 0.0, "Vzz_axis": "along c (towards a neighbouring Nb)", "isotope": "35Cl", "quadrupole_coupling_size_MHz": 12.4, "highest_NQR_line_MHz": 6.2}, "Cl2": {"Vzz_1e21_V_per_m2": 8.59, "asymmetry": 0.51, "Vzz_axis": "towards a neighbouring Nb", "isotope": "35Cl", "quadrupole_coupling_size_MHz": 17.0, "highest_NQR_line_MHz": 8.84}}}, "ground_state": {"method": "r²SCAN+rVV10", "program": "dft", "energy_above_hull_meV_per_atom": 0, "magnetic_order": "none"}, "notes_on_the_results": {"notes": ["By Löwdin's projections, Cl1's p orbital along the axis of Vzz holds 1.77 electrons, and the two across it 1.85 each on average; Cl2's p orbital along the axis of Vzz holds 1.70 electrons, and the two across it 1.82 each on average. These counts move charge from anions to cations, so they compare only between sites with like neighbours, and to about 0.03 electron. In our tests an imbalance of under 0.2 electron followed the gradient poorly."]}, "run_times": {"this_property": ["r²SCAN+rVV10 single point with electric field gradients (9 atoms, 144 k-points): 23 s on 4 vCPUs (Intel Xeon).", "r²SCAN+rVV10 single point (9 atoms, 144 k-points): 29 s on 4 vCPUs (Intel Xeon).", "Together these used 3.5 vCPU-minutes."]}}